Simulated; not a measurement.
{"formula": "BN", "space_group": "P6_3/mmc", "property": "point defect", "of": {"defect": "interstitial N"}, "method": {"name": "r²SCAN+rVV10 supercell at one k-point, searched from several starting structures in PBEsol, corrected for its size, and set against HSE06's band edges", "program": "VASP 6.6.1, with our DFT code for the band edges and the permittivity, and pydefect 0.10.1 for the correction"}, "notes": ["Charges from +1 to −3 were calculated, in a supercell of 96 atoms whose images lie 10.0 Å apart. There, at one mean-value k-point, away from Γ, VASP relaxed 14 defect structures with PBEsol, and then, with r²SCAN+rVV10, the best at each charge that the defect held. A relaxation stops, often at its first step in the second functional, once it is predicted to gain under 4 meV more in the first or 8 meV in the second, and that gain is counted. One that runs out of steps may have up to 50 meV left. The size correction (after Kumagai and Oba) uses a static permittivity of 3.0 to 6.3 by axis.", "Each charge's spin was chosen at a k-point that splits degenerate levels, and in PBEsol unless another came close there, so a higher one may be the true one. Only the nearest neighbours are listed, so longer bonds may be left out.", "The remaining notes are on the crystal's structure and ground state.", "A crystal with this formula and space group has been made, but this one began from another, predicted structure, and needn't have the same arrangement of atoms.", "The gap in r²SCAN+rVV10 is typically 20 to 30% too narrow, by our tests."], "caution": "Some of these results are doubtful; see the notes after them.", "structure": {"cell": {"a": 2.5, "c": 6.587}, "sites": [["B", "2b", 0, 0, 0.25], ["N", "2c", "1/3", "2/3", 0.25]], "relaxed_in": "r²SCAN+rVV10", "starting_structure": "a calculated one from the Alexandria database"}, "values": {"stable_charges": null, "transition_levels": null, "formation_energy_with_fermi_level_at_valence_band_top_eV": null, "formation_energy_with_fermi_level_in_mid_gap_eV": null}, "ground_state": {"method": "r²SCAN+rVV10", "program": "our DFT code", "energy_above_hull_meV_per_atom": 0, "magnetic_order": "none"}, "notes_on_the_results": {"notes": ["The band edges are HSE06's, by our DFT code, 4.9 eV apart. Aligned by the mean electrostatic potential, HSE06's valence-band top lies 0.53 eV below r²SCAN+rVV10's, and its conduction-band bottom 0.19 eV above r²SCAN+rVV10's, whose gap is 4.16 eV with the supercell's settings. Unless it is said below, a deep level stays put while those edges move, so its depth changes by that edge's shift.", "The defect's levels aren't settled, since at a charge of −3 the whole cell rearranged. Started from the same rearrangement, the perfect supercell falls by 0.15 eV in PBEsol, so at the search's rough settings the crystal itself isn't stable.", "The study goes on without counting those runs of the defect, so none of the numbers below is settled. That leaves no calculated state at a charge of −3, though one there may be stable. It may lie far lower, so any formation energy below may be far too high, and any charge beyond those that were calculated is a guess. As the Fermi level rises through the gap, the defect's charge goes from +1 to 0, then −1. (+1/0) isn't settled: it comes out 0.53 eV above the valence-band top and 4.34 eV below the conduction-band bottom, but would move towards the trapped hole's level by as much as that one is too deep. The crossing (+1/−1) doesn't depend on that, and lies 1.11 eV above the valence-band top. (0/−1) lies 1.70 eV above the valence-band top and 3.18 eV below the conduction-band bottom: its hole traps itself on and around one N (one with 3 B neighbours). That comes from the closed shell's own orbital, counted from the band edge, which avoids the self-interaction that spreads such a carrier. This level moves with that edge, so HSE06's shift is no part of its depth. In our tests a carrier that spreads this far over its neighbours came out 0.2 to 0.3 eV too deep in a cell of the usual size.", "At a charge of −1, it has 3 B at 1.58 Å and 1 N at 1.59 Å, and one N atom has moved 0.8 Å away from it. At a charge of +1, with two unpaired electrons and 58% of the atoms' spin on one N, it has 1 N at 1.44 Å and 1 B at 1.65 Å. At a charge of 0 the defect has the trapped hole. 26% of its orbital is on one N, with 42% in all on three more N nearby. The first N's 3 bonds to B, of 1.58 Å, lengthen by between 0.01 and 0.05 Å.", "Formation energy, not settled: 5.26 eV with the Fermi level in mid-gap (5.47 eV at the valence-band top and 2.82 eV at the conduction-band bottom), under the conditions of growth that favour the defect most, with a chemical potential, counted from the element at 0 K, of −1.03 eV for N, in equilibrium with N₂ gas at 1000 K and 1 bar. Under the conditions that favour it least, it costs 1.78 eV more.", "At a charge of 0 the defect can capture an electron from the conduction-band bottom, which frees 3.18 eV. Its luminescence isn't settled, since its levels aren't, so these numbers are only for information. The atoms then move, by 0.5 amu^½ Å in mass-weighted distance, and give 0.44 eV to phonons, so the emission peaks at 2.74 eV. Of that relaxation, 0.13 eV is the correction for the cell's size, mostly for the ions' polarisation beyond it. The motion and its forces are only those within the cell. By the forces that set off that motion, the phonons' mean energy is 143 meV, and so the Huang–Rhys factor is 3.1. That makes the band 0.59 eV wide at half its height in the cold, and 0.59 eV at 300 K. The two states' parabolas cross 4.3 eV up, which is the classical barrier to capture without light. Any error in HSE06's gap passes into these energies.", "At a charge of 0, −1 and −3 at least one starting structure didn't settle, or rearranged the whole cell, and is left out.", "These further numbers aren't settled. A state at a charge of −3 isn't counted, since the whole cell rearranged. If it is counted, then by r²SCAN+rVV10's own states, at +1, 0, −1 and −3, without the trapped one, (−1/−3) lies 0.94 eV below the conduction-band bottom. A rearranged cell's energy may include the 0.15 eV that the perfect supercell gains too."], "on_the_method": {"known_error": "This sort of defect wasn't checked systematically, but donors' levels deeper than 0.1 eV were 0.4 eV from measured ones on average, and anion vacancies' 0.6 eV; formation energies were 0.5 eV off for Schottky and Frenkel pairs, nearly all in halides, and a like calculation of neutral oxygen vacancies was 0.8 eV off."}}, "run_times": {"this_property": ["Our DFT code, r²SCAN single point, 2 runs (4 atoms): 3 s (324 k-points) and 4 s (1,350 k-points) on 4 vCPUs (AMD EPYC).", "Our DFT code, r²SCAN single point with band energies, 4 runs (4 atoms, 324 k-points): from 3 s (bands at 15 k-points) to 5 s (bands at 158 k-points) on 4 vCPUs (AMD EPYC), summing to 15 s.", "Our DFT code, HSE06 single point with band energies (4 atoms, 192 k-points, bands at 5 k-points): 9 s on 16 vCPUs (AMD EPYC).", "Our DFT code, r²SCAN single point with band energies (4 atoms, 720 k-points, bands at 4 k-points): 4 s on 4 vCPUs (AMD EPYC).", "Our DFT code, r²SCAN DFPT Γ-point phonons, permittivity and Born charges with their ground state (4 atoms, 324 k-points, further k-points of its own for the field's response): 11 s on 4 vCPUs (AMD EPYC).", "pydefect, finite-size charge corrections, 21 runs: 2 to 4 s each on 4 vCPUs (AMD EPYC), summing to 69 s.", "Its runs, timed or not, include those on the perfect crystal, and any on an element, but not those behind its hull of competing phases."]}}